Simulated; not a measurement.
{"formula": "Ba4Hf3S10", "space_group": "I4/mmm", "property": "orbital make-up of the electronic states", "method": {"name": "r²SCAN+rVV10, with Löwdin's projections of the states", "program": "our DFT code", "known_error": "In our tests on 61 crystals, our DFT code and VASP agreed within 0.05 eV on a centre and 1 point on a share nine times in ten, but another choice of orbitals often changes a share by 10 to 60% of itself, and typically moves a centre by 0.1 eV, or by 0.3 for an early metal's d and 0.7 for a metal's p."}, "notes": ["Our DFT code projects the states on free atoms' orbitals, made orthogonal by Löwdin's method, and our own script averages over energy, so counts and shares are approximate.", "A shell's centre is the mean energy of the middle 80% of its filled states, over all its element's atoms, and its marks are the means around their 10% and 90% points. Its count includes its share of the bonds, so a formally empty shell has one too.", "Energies are from the valence-band top, and states are counted down to −17 eV. A shell may have gaps between its marks, so its centre is a mean and needn't be a level. Weight in a distant band can pull a mark far out, and the centre too.", "The shares of the highest filled and the lowest empty state are means over any states that are degenerate with them. Those within 0.3 eV can differ, since a flatter band nearby can outweigh that state.", "The rest of the states lies in shells that aren't named, such as most elements' outer s, or in no orbital, as between the atoms. Most metals' empty p shells aren't projected on, so their neighbours' counts and shares take in part of that weight.", "The empty d shell of Ba is projected on for the shares, and not for the counts.", "The d shell of Ba is wide enough to take in part of the neighbours' states, so its weight in the filled states can be too high.", "These states are calculated without spin–orbit coupling, which would split Ba 5p and Hf 5d."], "caution": "The crystal's structure or ground state is in some doubt; see the notes after the results.", "structure": {"cell": {"a": 4.962, "c": 35.46}, "sites": [["Ba", "4e", 0, 0, 0.2999], ["Ba", "4e", 0, 0, 0.4322], ["Hf", "2a", 0, 0, 0], ["Hf", "4e", 0, 0, 0.1425], ["S", "4c", 0, 0.5, 0], ["S", "4e", 0, 0, 0.0703], ["S", "4e", 0, 0, 0.2125], ["S", "8g", 0, 0.5, 0.1389]], "relaxed_in": "r²SCAN+rVV10", "starting_structure": "a calculated one from the Materials Project"}, "values": {"filled_shells": {"Ba 5p": {"electrons_per_atom": 6.0, "centre_eV": -12.57, "lower_mark_eV": -13.2, "upper_mark_eV": -11.7}, "Hf 5d": {"electrons_per_atom": 2.8, "centre_eV": null, "lower_mark_eV": null, "upper_mark_eV": -1.8}, "S 3p": {"electrons_per_atom": 5.0, "centre_eV": -2.24, "lower_mark_eV": -4.1, "upper_mark_eV": -0.7}}, "shares_within_0.3_eV_of_the_valence_band_top_percent": {"S 3p": 94, "Ba 5d": 4, "the rest": 1}, "shares_within_0.3_eV_of_the_conduction_band_bottom_percent": {"Hf 5d": 82, "Ba 5d": 8, "S 3p": 5, "the rest": 5}, "shares_of_the_highest_filled_state_percent": {"S 3p": 97, "Ba 5d": 2, "the rest": 1}, "shares_of_the_lowest_empty_state_percent": {"Hf 5d": 86, "Ba 5d": 10, "the rest": 4}}, "ground_state": {"method": "r²SCAN+rVV10", "program": "our DFT code", "energy_above_hull_meV_per_atom": 10, "magnetic_order": "none"}, "notes_on_the_results": {"notes": ["Part of Hf 5d lies far down, among the s bands, which pull its lower mark down to −12.0 eV, and can pull its centre too, which comes out at −4.15 eV, so neither is given as a value.", "The highest energy at which Ba 5p holds most of the states is −12.40 eV, with no empty range between that and the next filled states.", "The remaining notes are on the crystal's structure and ground state.", "At its size, the gap in r²SCAN+rVV10 is typically 20 to 40% too narrow, by our tests, and can be under half the real one."]}, "run_times": {"this_property": ["Our DFT code, r²SCAN+rVV10 single point with density of states, 2 runs (17 atoms, 6×6×6 k-mesh, 11×11×11 k-mesh for the density of states): 40 to 46 s each on 16 vCPUs (AMD EPYC).", "Of these, the runs added for the analysis of the shells (methods run: r²SCAN+rVV10) used 12 vCPU-minutes.", "Of these, the runs added for the analysis of the band edges (methods run: r²SCAN+rVV10) used 11 vCPU-minutes.", "A calculation may also rest on runs that weren't added for it."]}}